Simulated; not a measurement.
{"formula": "Ag5In2F12", "space_group": "C2/m", "property": "relaxed structure and formation energy", "method": {"name": "r²SCAN", "program": "dft", "known_error": "On oxides and halides in our tests, it missed measured formation enthalpies by 0.07 eV per atom and volumes by 1% on average. Its competing phases and elements may have used any of our builds. Put on one zero, their energies agreed within 0.13 meV per atom in nine of ten, but about one magnetic run in fifty ended in another state."}, "notes": ["The hull is built from a list of measured and predicted phases of these elements, in the same method. Most of those were relaxed by a learned potential and then loosely by DFT, which in a few left the potential's cell as it was.", "In our tests the cohesive energies of 22 transition metals missed by 0.4 eV per atom on average, and a compound carries its elements' errors in proportion.", "A label such as Ag1 counts that element's sites, in the structure's order.", "The formation energy is relative to fcc Ag, tetragonal In and F₂ molecules.", "r²SCAN can choose the wrong magnetic order, or give one to a crystal that really has none."], "caution": "Some of these results are doubtful; see the notes after them.", "values": {"formation_energy_eV_per_atom": -1.844, "energy_above_hull_meV_per_atom": 57, "cohesive_energy_eV_per_atom": 3.41, "band_gap_eV": 0.31, "gap_is_direct": false, "least_direct_gap_eV": 0.33, "density_g_per_cm3": 6.27, "volume_Å3_per_atom": 13.9, "magnetic_order": "ferromagnetic", "kind_of_order_is_decided_in_this_method": false, "net_moment_μB_per_formula_unit": 1.0, "dimensions_of_bonding": 3, "is_polar": false, "nearest_neighbours_Å": {"Ag–F": 2.1, "In–F": 2.1}, "neighbours": {"Ag1": "6 F (4 at 2.10 and 2 at 2.75 Å)", "Ag2": "8 F (5 at 2.45 to 2.52 and 3 at 2.88 to 2.89 Å) and 1 Ag at 2.74 Å [2 more F at 3.03 Å]", "Ag3": "6 F (4 at 2.31 to 2.41 and 2 at 2.74 Å) and 1 Ag at 2.74 Å", "In": "8 F at 2.10 to 2.26 Å", "F1": "2 In at 2.24 Å and 3 Ag (1 at 2.31, 1 at 2.75 and 1 at 2.88 Å)", "F2": "2 In at 2.26 Å and 2 Ag at 2.41 and 2.46 Å", "F3": "3 Ag (1 at 2.10, 1 at 2.52 and 1 at 2.89 Å) and 1 In at 2.19 Å", "F4": "1 In at 2.10 Å and 3 Ag (1 at 2.40, 1 at 2.45 and 1 at 2.74 Å)"}, "shortest_distances_of_other_pairs_Å": {"Ag–In": 3.51, "In–In": 3.76}, "lowest_mixture_of_other_formulas": [{"formula": "Ag2InF5", "space_group": "Pnma", "share_of_atoms": 0.842, "formation_energy_eV_per_atom": -2.009, "structure_is_from": "Alexandria"}, {"formula": "AgF2", "space_group": "Pbca", "share_of_atoms": 0.158, "formation_energy_eV_per_atom": -1.328, "structure_is_from": "the Materials Project"}], "energy_above_that_mixture_meV_per_atom": 57}, "structure": {"cell": {"a": 12.411, "b": 7.518, "c": 6.513, "beta": 119.65}, "sites": [["Ag", "2a", 0, 0, 0], ["Ag", "4i", 0.2681, 0, 0.5256], ["Ag", "4i", 0.3004, 0, 0.973], ["In", "4h", 0, 0.25, 0.5], ["F", "4i", 0.0927, 0, 0.6935], ["F", "4i", 0.494, 0, 0.6878], ["F", "8j", 0.0798, 0.1879, 0.2745], ["F", "8j", 0.1885, 0.3039, 0.726]], "relaxed_in": "r²SCAN", "before_relaxation": {"source": "a calculated one from the Alexandria database", "space_group": "C2/m", "cell": {"a": 12.399, "b": 7.937, "c": 6.813, "beta": 121.79}, "sites": [["Ag", "2a", 0, 0, 0], ["Ag", "4i", 0.2685, 0, 0.5244], ["Ag", "4i", 0.307, 0, 0.9824], ["In", "4h", 0, 0.2471, 0.5], ["F", "4i", 0.107, 0, 0.6768], ["F", "4i", 0.4903, 0, 0.6837], ["F", "8j", 0.0726, 0.1858, 0.2817], ["F", "8j", 0.1911, 0.3109, 0.7349]]}}, "notes_on_the_results": {"notes": ["DFT reaches this structure both by itself and after a learned potential has taken the relaxation's first steps. No distortion of lower symmetry was looked for, except any that an order of spins or orbitals brings, so the crystal may be unstable against one.", "Another state ties with parallel spins, which are shown by convention.", "The lowest orders that were compared lie within 1 meV per magnetic atom of each other, so in this method the crystal would order only below about 10 K, if at all, unless other pairs of spins couple more strongly.", "Through its 6 F, Ag1 shares edges with 2 Ag and 4 In, and corners with 8 Ag (Ag–F–Ag 98 to 160°). Through its 8 F, Ag2 shares faces with 2 In, edges with 4 Ag and 2 In, and corners with 7 Ag. Through its 6 F, Ag3 shares edges with 3 Ag and 4 In, and corners with 5 Ag (Ag–F–Ag 63 to 149°). Through its 8 F, In shares faces with 2 Ag, and edges with 8 Ag and 2 In.", "Another structure of this formula, one from Alexandria in space group C2/m too but with its atoms arranged differently, lies 8 meV per atom above the crystal.", "The magnetic order is undecided, since the lowest states are too close to rank with confidence.", "The band gap is indirect, from the zone-boundary point k = (1, 0, −0.5) to Γ. Both edges of the gap belong to the minority spin. The least direct gap within one spin lies at a point near k = (1, 0.36, −0.5). Here k is in the reciprocal axes of the conventional cell.", "Without a U, the gap in r²SCAN of a compound with moments on an open d shell can be several times too narrow."]}, "run_times": {"relaxation_and_ground_state": ["The learned potential PET-MAD, first guess at the structure, which DFT may not use (19 atoms): 15 s on 4 vCPUs (AMD EPYC).", "r²SCAN single point, 3 runs (19 atoms): from 14 s (72 k-points, light settings) to 27 s (36 k-points, spin-polarised) on 4 vCPUs (AMD EPYC), summing to 66 s.", "r²SCAN single point, 15 runs (spin-polarised): from 9 s (19 atoms, 72 k-points, light settings) to 28 s (38 atoms, 72 k-points) on 16 vCPUs (AMD EPYC), summing to 4.5 min.", "r²SCAN relaxation, 2 runs (19 atoms, spin-polarised, 9 steps): 26 s (60 k-points) and 35 s (144 k-points) on 16 vCPUs (AMD EPYC).", "r²SCAN single point with band energies, 2 runs (19 atoms, 144 k-points, spin-polarised): 23 s (bands at 24 k-points) and 33 s (bands at 140 k-points) on 16 vCPUs (AMD EPYC).", "Together these used 1.8 vCPU-hours."]}}